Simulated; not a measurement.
{"formula": "TaIr2Cu", "space_group": "I4/mmm", "property": "electric field gradients and quadrupole couplings", "method": {"name": "r²SCAN", "program": "dft", "known_error": "These runs use's own PAW data, which differ from the ground state's."}, "notes": ["The gradients are for atoms at rest. Vzz is the tensor's principal value of largest size. A coupling is the size of eQVzz/h, for the isotope's tabulated quadrupole moment Q (Stone, IAEA, INDC(NDS)-0833, 2021).", "Spin–orbit coupling is left out, which can move the gradients at and beside Ta and Ir. In our tests it moved some heavy elements' by next to nothing, and Bi's in Bi₂Se₃ by over half."], "caution": "Some of these results are doubtful; see the notes after them.", "structure": {"cell": {"a": 4.009, "c": 7.19}, "sites": [["Ta", "2a", 0, 0, 0], ["Ir", "4d", 0, 0.5, 0.25], ["Cu", "2b", 0, 0, 0.5]], "relaxed_in": "r²SCAN", "starting_structure": "a calculated one from the Alexandria database"}, "values": {"sites": {"Ta": {"Vzz_1e21_V_per_m2": -9.78, "asymmetry": 0.0, "isotope": "181Ta", "quadrupole_coupling_size_MHz": 750, "highest_NQR_line_MHz": 161}, "Ir": {"Vzz_1e21_V_per_m2": 16.2, "asymmetry": 0.0, "Vzz_axis": "along c", "isotope": "191Ir", "quadrupole_coupling_size_MHz": 320, "highest_NQR_line_MHz": 160}, "Cu": {"Vzz_1e21_V_per_m2": -2.09, "asymmetry": 0.0, "isotope": "63Cu", "quadrupole_coupling_size_MHz": 11.1, "highest_NQR_line_MHz": 5.57}}}, "ground_state": {"method": "r²SCAN", "program": "dft", "energy_above_hull_meV_per_atom": 44, "magnetic_order": "none"}, "notes_on_the_results": {"notes": ["By Löwdin's projections in the DFT code, Ir's d orbitals hold 8.03 electrons, and dxy + dx²−y² − (dxz + dyz)/2 − dz² is −0.06, with z along the axis of Vzz. These counts move charge from anions to cations, so they compare only between sites with like neighbours, and to about 0.03 electron. A positive imbalance makes Vzz more positive, but uneven p orbitals, which aren't counted, often outweigh it.", "The gradient at Ir is less sure than the known error says.", "At Ta and Cu, a coarser mesh of k-points may change the gradient by up to a quarter, or by 0.04 × 10²¹ V/m² where it is small."]}, "run_times": {"this_property": ["r²SCAN single point with electric field gradients (4 atoms, 18,000 k-points): 74 s on 4 vCPUs (Intel Xeon).", "r²SCAN single point with electric field gradients on a coarser k-mesh as a check (4 atoms, 6,400 k-points): 91 s on 4 vCPUs (Intel Xeon).", "r²SCAN single point (4 atoms, 3,888 k-points): 24 s on 4 vCPUs (AMD EPYC).", "Together these used 13 vCPU-minutes."]}}